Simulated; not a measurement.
{"series": "addition to dangling bonds, as the site changes (reaction: C₂H₂(g) → C₂H₂*; crystal: 4H-SiC; face: (000-1) with bilayer steps; cover of the other sites: H)", "what_changes": "the site", "about": "These values are gathered from the members' own records, and the series may have further members that aren't given here. A pair of members is compared in the methods that have both. The methods disagree on it if two put it in opposite orders, each by more than any stated margin, and it's otherwise too close to tell if one is within that margin. Signs are counted likewise. A percentage is null where the mean size is within the margin. Agreement between methods doesn't show that they're right.", "quantities": [{"quantity": "the barrier from the lowest earlier minimum on the surface to the saddle, in eV", "methods_and_checks": ["Plane-wave PAW DFT on slabs in the DFT code, with no zero-point terms. A learned potential proposed the structures, r²SCAN+rVV10 converged them, and any other method is a single point on those. This sort of step missed our check against measurements. Against the measured activation energy of acetylene's sticking on Si(001), with zero-point terms added and the lowest of our mechanisms, r²SCAN+rVV10 was 0.50 eV too low (311% of its size). On the same structures the error was 0.48 eV (302%) in HSE06-D3(BJ), 0.41 eV (255%) in rev-vdW-DF2, 0.01 eV (6%) in RPBE. An apparent activation energy of sticking is only a rough measure of the saddle's energy from the gas. RPBE has no dispersion term, so can put a state that dispersion binds, as it does a large adsorbed molecule, far too high. The methods' agreement is therefore also counted without it."], "members": [{"member": "at an atom of a step's edge and a top atom bonded to it (bare Si and bare C)", "r²SCAN+rVV10": 0.16, "HSE06-D3(BJ)": 0.18, "rev-vdW-DF2": 0.19, "RPBE": 0.33, "ωB97M-V": 0.27}, {"member": "at an atom of a step's edge and the lower terrace's nearest (bare Si and bare C)", "note": "No path was found."}, {"member": "at two neighbouring atoms of a step's edge (bare Si and bare Si)", "note": "Its own record lists a doubt. Its barrier counts from a state that already has one of the new bonds, so its saddle is only the later part's.", "r²SCAN+rVV10": 0.16, "HSE06-D3(BJ)": 0.14, "rev-vdW-DF2": 0.09, "RPBE": 0.13, "ωB97M-V": 0.2}], "agreement": {"margin": 0.03, "all methods but RPBE": {"on_each_member's_sign": {"agree": 2, "disagree": 0}, "on_each_pair's_order": {"agree": 0, "disagree": 0, "too_close_to_tell": 1}}, "all methods": {"on_each_member's_sign": {"agree": 2, "disagree": 0}, "on_each_pair's_order": {"agree": 0, "disagree": 0, "too_close_to_tell": 1}}, "HSE06-D3(BJ) against r²SCAN+rVV10": {"on_each_member's_sign": {"agree": 2, "disagree": 0}, "on_each_pair's_order": {"agree": 0, "disagree": 0, "too_close_to_tell": 1}, "mean_difference": 0.0, "mean_absolute_difference_as_percent_of_the_mean_size": 12.5, "mean_absolute_difference_in_changes_between_members_as_percent_of_their_mean_size": null}, "rev-vdW-DF2 against r²SCAN+rVV10": {"on_each_member's_sign": {"agree": 2, "disagree": 0}, "on_each_pair's_order": {"agree": 0, "disagree": 0, "too_close_to_tell": 1}, "mean_difference": -0.02, "mean_absolute_difference_as_percent_of_the_mean_size": 31.2, "mean_absolute_difference_in_changes_between_members_as_percent_of_their_mean_size": null}, "ωB97M-V against r²SCAN+rVV10": {"on_each_member's_sign": {"agree": 2, "disagree": 0}, "on_each_pair's_order": {"agree": 0, "disagree": 0, "too_close_to_tell": 1}, "mean_difference": 0.075, "mean_absolute_difference_as_percent_of_the_mean_size": 46.9, "mean_absolute_difference_in_changes_between_members_as_percent_of_their_mean_size": null}, "RPBE against r²SCAN+rVV10": {"on_each_member's_sign": {"agree": 2, "disagree": 0}, "on_each_pair's_order": {"agree": 0, "disagree": 0, "too_close_to_tell": 1}, "mean_difference": 0.07, "mean_absolute_difference_as_percent_of_the_mean_size": 62.5, "mean_absolute_difference_in_changes_between_members_as_percent_of_their_mean_size": null}}}, {"quantity": "the largest rise on the whole way from the reactants to the products, any desorption included, in eV", "methods_and_checks": ["Plane-wave PAW DFT on slabs in the DFT code, with no zero-point terms. A learned potential proposed the structures, r²SCAN+rVV10 converged them, and any other method is a single point on those. This sort of step missed our check against measurements. Against the measured activation energy of acetylene's sticking on Si(001), with zero-point terms added and the lowest of our mechanisms, r²SCAN+rVV10 was 0.50 eV too low (311% of its size). On the same structures the error was 0.48 eV (302%) in HSE06-D3(BJ), 0.41 eV (255%) in rev-vdW-DF2, 0.01 eV (6%) in RPBE. An apparent activation energy of sticking is only a rough measure of the saddle's energy from the gas. RPBE has no dispersion term, so can put a state that dispersion binds, as it does a large adsorbed molecule, far too high. The methods' agreement is therefore also counted without it."], "members": [{"member": "at an atom of a step's edge and a top atom bonded to it (bare Si and bare C)", "r²SCAN+rVV10": 0.16, "HSE06-D3(BJ)": 0.18, "rev-vdW-DF2": 0.19, "RPBE": 0.44, "ωB97M-V": 0.27}, {"member": "at an atom of a step's edge and the lower terrace's nearest (bare Si and bare C)", "note": "No path was found."}, {"member": "at two neighbouring atoms of a step's edge (bare Si and bare Si)", "note": "Its own record lists a doubt. Its barrier counts from a state that already has one of the new bonds, so its saddle is only the later part's.", "r²SCAN+rVV10": 0.16, "HSE06-D3(BJ)": 0.14, "rev-vdW-DF2": 0.09, "RPBE": 0.17, "ωB97M-V": 0.2}], "agreement": {"margin": 0.03, "all methods but RPBE": {"on_each_member's_sign": {"agree": 2, "disagree": 0}, "on_each_pair's_order": {"agree": 0, "disagree": 0, "too_close_to_tell": 1}}, "all methods": {"on_each_member's_sign": {"agree": 2, "disagree": 0}, "on_each_pair's_order": {"agree": 0, "disagree": 0, "too_close_to_tell": 1}}, "HSE06-D3(BJ) against r²SCAN+rVV10": {"on_each_member's_sign": {"agree": 2, "disagree": 0}, "on_each_pair's_order": {"agree": 0, "disagree": 0, "too_close_to_tell": 1}, "mean_difference": 0.0, "mean_absolute_difference_as_percent_of_the_mean_size": 12.5, "mean_absolute_difference_in_changes_between_members_as_percent_of_their_mean_size": null}, "rev-vdW-DF2 against r²SCAN+rVV10": {"on_each_member's_sign": {"agree": 2, "disagree": 0}, "on_each_pair's_order": {"agree": 0, "disagree": 0, "too_close_to_tell": 1}, "mean_difference": -0.02, "mean_absolute_difference_as_percent_of_the_mean_size": 31.2, "mean_absolute_difference_in_changes_between_members_as_percent_of_their_mean_size": null}, "ωB97M-V against r²SCAN+rVV10": {"on_each_member's_sign": {"agree": 2, "disagree": 0}, "on_each_pair's_order": {"agree": 0, "disagree": 0, "too_close_to_tell": 1}, "mean_difference": 0.075, "mean_absolute_difference_as_percent_of_the_mean_size": 46.9, "mean_absolute_difference_in_changes_between_members_as_percent_of_their_mean_size": null}, "RPBE against r²SCAN+rVV10": {"on_each_member's_sign": {"agree": 2, "disagree": 0}, "on_each_pair's_order": {"agree": 0, "disagree": 0, "too_close_to_tell": 1}, "mean_difference": 0.145, "mean_absolute_difference_as_percent_of_the_mean_size": 90.6, "mean_absolute_difference_in_changes_between_members_as_percent_of_their_mean_size": null}}}, {"quantity": "the saddle's energy from the gas, in eV", "methods_and_checks": ["Plane-wave PAW DFT on slabs in the DFT code, with no zero-point terms. A learned potential proposed the structures, r²SCAN+rVV10 converged them, and any other method is a single point on those. This sort of step missed our check against measurements. Against the measured activation energy of acetylene's sticking on Si(001), with zero-point terms added and the lowest of our mechanisms, r²SCAN+rVV10 was 0.50 eV too low (311% of its size). On the same structures the error was 0.48 eV (302%) in HSE06-D3(BJ), 0.41 eV (255%) in rev-vdW-DF2, 0.01 eV (6%) in RPBE. An apparent activation energy of sticking is only a rough measure of the saddle's energy from the gas. RPBE has no dispersion term, so can put a state that dispersion binds, as it does a large adsorbed molecule, far too high. The methods' agreement is therefore also counted without it."], "members": [{"member": "at an atom of a step's edge and a top atom bonded to it (bare Si and bare C)", "r²SCAN+rVV10": -0.22, "HSE06-D3(BJ)": -0.28, "rev-vdW-DF2": -0.16, "RPBE": 0.44, "ωB97M-V": -0.17}, {"member": "at an atom of a step's edge and the lower terrace's nearest (bare Si and bare C)", "note": "No path was found."}, {"member": "at two neighbouring atoms of a step's edge (bare Si and bare Si)", "note": "Its own record lists a doubt. Its barrier counts from a state that already has one of the new bonds, so its saddle is only the later part's. The program warned of one of its states in RPBE.", "r²SCAN+rVV10": -0.15, "HSE06-D3(BJ)": -0.18, "rev-vdW-DF2": -0.17, "RPBE": 0.17, "ωB97M-V": -0.09}], "agreement": {"margin": 0.03, "all methods but RPBE": {"on_each_member's_sign": {"agree": 2, "disagree": 0}, "on_each_pair's_order": {"agree": 0, "disagree": 0, "too_close_to_tell": 1}}, "all methods": {"on_each_member's_sign": {"agree": 0, "disagree": 2}, "on_each_pair's_order": {"agree": 0, "disagree": 1}}, "HSE06-D3(BJ) against r²SCAN+rVV10": {"on_each_member's_sign": {"agree": 2, "disagree": 0}, "on_each_pair's_order": {"agree": 1, "disagree": 0}, "mean_difference": -0.045, "mean_absolute_difference_as_percent_of_the_mean_size": 24.3, "mean_absolute_difference_in_changes_between_members_as_percent_of_their_mean_size": 42.9}, "rev-vdW-DF2 against r²SCAN+rVV10": {"on_each_member's_sign": {"agree": 2, "disagree": 0}, "on_each_pair's_order": {"agree": 0, "disagree": 0, "too_close_to_tell": 1}, "mean_difference": 0.02, "mean_absolute_difference_as_percent_of_the_mean_size": 21.6, "mean_absolute_difference_in_changes_between_members_as_percent_of_their_mean_size": 114.3}, "ωB97M-V against r²SCAN+rVV10": {"on_each_member's_sign": {"agree": 2, "disagree": 0}, "on_each_pair's_order": {"agree": 1, "disagree": 0}, "mean_difference": 0.055, "mean_absolute_difference_as_percent_of_the_mean_size": 29.7, "mean_absolute_difference_in_changes_between_members_as_percent_of_their_mean_size": 14.3}, "RPBE against r²SCAN+rVV10": {"on_each_member's_sign": {"agree": 0, "disagree": 2}, "on_each_pair's_order": {"agree": 0, "disagree": 1}, "mean_difference": 0.49, "mean_absolute_difference_as_percent_of_the_mean_size": 264.9, "mean_absolute_difference_in_changes_between_members_as_percent_of_their_mean_size": 485.7}}}, {"quantity": "the adsorption energy, in eV", "methods_and_checks": ["Plane-wave PAW DFT on slabs in the DFT code, with no zero-point terms. A learned potential proposed the structures, r²SCAN+rVV10 converged them, and any other method is a single point on those. This sort of step missed our check against measurements. Against the measured activation energy of acetylene's sticking on Si(001), with zero-point terms added and the lowest of our mechanisms, r²SCAN+rVV10 was 0.50 eV too low (311% of its size). On the same structures the error was 0.48 eV (302%) in HSE06-D3(BJ), 0.41 eV (255%) in rev-vdW-DF2, 0.01 eV (6%) in RPBE. An apparent activation energy of sticking is only a rough measure of the saddle's energy from the gas. RPBE has no dispersion term, so can put a state that dispersion binds, as it does a large adsorbed molecule, far too high. The methods' agreement is therefore also counted without it."], "members": [{"member": "at an atom of a step's edge and a top atom bonded to it (bare Si and bare C)", "r²SCAN+rVV10": -0.39, "HSE06-D3(BJ)": -0.46, "rev-vdW-DF2": -0.35, "RPBE": 0.11, "ωB97M-V": -0.44}, {"member": "at two neighbouring atoms of a step's edge (bare Si and bare Si)", "note": "Its own record lists a doubt. Its barrier counts from a state that already has one of the new bonds, so its saddle is only the later part's. The program warned of one of its states in rev-vdW-DF2 and RPBE.", "r²SCAN+rVV10": -0.17, "HSE06-D3(BJ)": -0.2, "rev-vdW-DF2": -0.16, "RPBE": 0.03, "ωB97M-V": -0.17}], "agreement": {"margin": 0.03, "all methods but RPBE": {"on_each_member's_sign": {"agree": 2, "disagree": 0}, "on_each_pair's_order": {"agree": 1, "disagree": 0}}, "all methods": {"on_each_member's_sign": {"agree": 0, "disagree": 1, "too_close_to_tell": 1}, "on_each_pair's_order": {"agree": 0, "disagree": 1}}, "HSE06-D3(BJ) against r²SCAN+rVV10": {"on_each_member's_sign": {"agree": 2, "disagree": 0}, "on_each_pair's_order": {"agree": 1, "disagree": 0}, "mean_difference": -0.05, "mean_absolute_difference_as_percent_of_the_mean_size": 17.9, "mean_absolute_difference_in_changes_between_members_as_percent_of_their_mean_size": 18.2}, "rev-vdW-DF2 against r²SCAN+rVV10": {"on_each_member's_sign": {"agree": 2, "disagree": 0}, "on_each_pair's_order": {"agree": 1, "disagree": 0}, "mean_difference": 0.025, "mean_absolute_difference_as_percent_of_the_mean_size": 8.9, "mean_absolute_difference_in_changes_between_members_as_percent_of_their_mean_size": 13.6}, "ωB97M-V against r²SCAN+rVV10": {"on_each_member's_sign": {"agree": 2, "disagree": 0}, "on_each_pair's_order": {"agree": 1, "disagree": 0}, "mean_difference": -0.025, "mean_absolute_difference_as_percent_of_the_mean_size": 8.9, "mean_absolute_difference_in_changes_between_members_as_percent_of_their_mean_size": 22.7}, "RPBE against r²SCAN+rVV10": {"on_each_member's_sign": {"agree": 0, "disagree": 1, "too_close_to_tell": 1}, "on_each_pair's_order": {"agree": 0, "disagree": 1}, "mean_difference": 0.35, "mean_absolute_difference_as_percent_of_the_mean_size": 125.0, "mean_absolute_difference_in_changes_between_members_as_percent_of_their_mean_size": 136.4}}}, {"quantity": "the reaction energy, in eV", "methods_and_checks": ["Plane-wave PAW DFT on slabs in the DFT code, with no zero-point terms. A learned potential proposed the structures, r²SCAN+rVV10 converged them, and any other method is a single point on those. This sort of step missed our check against measurements. Against the measured activation energy of acetylene's sticking on Si(001), with zero-point terms added and the lowest of our mechanisms, r²SCAN+rVV10 was 0.50 eV too low (311% of its size). On the same structures the error was 0.48 eV (302%) in HSE06-D3(BJ), 0.41 eV (255%) in rev-vdW-DF2, 0.01 eV (6%) in RPBE. An apparent activation energy of sticking is only a rough measure of the saddle's energy from the gas. RPBE has no dispersion term, so can put a state that dispersion binds, as it does a large adsorbed molecule, far too high. The methods' agreement is therefore also counted without it."], "members": [{"member": "at an atom of a step's edge and a top atom bonded to it (bare Si and bare C)", "r²SCAN+rVV10": -2.83, "HSE06-D3(BJ)": -3.02, "rev-vdW-DF2": -2.7, "RPBE": -2.14, "ωB97M-V": -2.81}, {"member": "at an atom of a step's edge and the lower terrace's nearest (bare Si and bare C)", "r²SCAN+rVV10": -4.76, "HSE06-D3(BJ)": -5.11, "rev-vdW-DF2": -4.7, "RPBE": -3.92}, {"member": "at two neighbouring atoms of a step's edge (bare Si and bare Si)", "note": "Its own record lists a doubt. Its barrier counts from a state that already has one of the new bonds, so its saddle is only the later part's. The program warned of one of its states in RPBE.", "r²SCAN+rVV10": -4.04, "HSE06-D3(BJ)": -4.34, "rev-vdW-DF2": -3.98, "RPBE": -3.32, "ωB97M-V": -4.41}], "agreement": {"margin": 0.03, "all methods but RPBE": {"on_each_member's_sign": {"agree": 3, "disagree": 0}, "on_each_pair's_order": {"agree": 3, "disagree": 0}}, "all methods": {"on_each_member's_sign": {"agree": 3, "disagree": 0}, "on_each_pair's_order": {"agree": 3, "disagree": 0}}, "HSE06-D3(BJ) against r²SCAN+rVV10": {"on_each_member's_sign": {"agree": 3, "disagree": 0}, "on_each_pair's_order": {"agree": 3, "disagree": 0}, "mean_difference": -0.28, "mean_absolute_difference_as_percent_of_the_mean_size": 7.2, "mean_absolute_difference_in_changes_between_members_as_percent_of_their_mean_size": 8.3}, "rev-vdW-DF2 against r²SCAN+rVV10": {"on_each_member's_sign": {"agree": 3, "disagree": 0}, "on_each_pair's_order": {"agree": 3, "disagree": 0}, "mean_difference": 0.0833, "mean_absolute_difference_as_percent_of_the_mean_size": 2.1, "mean_absolute_difference_in_changes_between_members_as_percent_of_their_mean_size": 3.6}, "ωB97M-V against r²SCAN+rVV10": {"on_each_member's_sign": {"agree": 2, "disagree": 0}, "on_each_pair's_order": {"agree": 1, "disagree": 0}, "mean_difference": -0.175, "mean_absolute_difference_as_percent_of_the_mean_size": 5.7, "mean_absolute_difference_in_changes_between_members_as_percent_of_their_mean_size": 32.2}, "RPBE against r²SCAN+rVV10": {"on_each_member's_sign": {"agree": 3, "disagree": 0}, "on_each_pair's_order": {"agree": 3, "disagree": 0}, "mean_difference": 0.75, "mean_absolute_difference_as_percent_of_the_mean_size": 19.3, "mean_absolute_difference_in_changes_between_members_as_percent_of_their_mean_size": 7.8}}}]}